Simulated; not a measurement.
{"material": "amorphous Al₅₄Y₂₄Si₂₂ oxide", "family": "amorphous high-κ oxides", "design": {"base": "Al", "second": "Si", "second_percent": 22, "third": "Y", "third_percent": 24, "fourth": null, "fourth_percent": 0, "nitrogen": 0}, "nominal_atomic_percent": {"Al": 20.69, "O": 61.69, "Si": 8.43, "Y": 9.2}, "method": "One cell of this glass, which learned potentials quenched from the melt and DFT then relaxed. One cell's values scatter about the glass's. Springs kept the hot anions from pairing. So fast a quench leaves more disorder than a real glass has, and the composition may really crystallise or unmix. VASP then calculated the cells in r²SCAN+rVV10 at one k-point, without spin. A learned potential proposes how the ions follow a strain or a field, and directions in which it slides are pinned. That can leave one cell's modulus a fifth too high. The moduli are Voigt's averages, an upper bound. Neighbours are counted within 1.32 times the cation's usual distance to its three nearest anions, and their means are over the cations. The mean bond length averages each kind of bond's median. The formation energy is from the elements' crystals and molecules, with no correction. The electrons' responses are plain r²SCAN's. The spectrum is of independent electrons on a finer mesh, with the empty bands raised by HSE06's shift. Tauc's line is fitted where α is 30,000 to 200,000 per cm, and no gap is given where it ends well below the cells' lowest transitions. The index is at 633 nm, from ε∞ in a finite field, with that spectrum's dispersion.", "check_against_measurements": {"summary": "Against measurements on dense films and bulk glasses of oxides and oxynitrides, this method's mean error, and its root-mean-square error in a change, were: density 1% low and 5% (45 cases); Young's modulus 18% low and 21% (29 cases); index 1% high and 3% (34 cases); dielectric constant κ 3% low and 37% (76 cases); Tauc gap 13% low and 23% (31 cases, and 1 with no value). Over amorphous materials of all sorts, they were 1% high and 2% for 50 bond lengths, and 1% high and 13% for 53 coordination numbers. No formation energy or thermal conductivity was compared.", "properties": {"density": {"bar": "met", "least_change_taken_as_resolved": "12%"}, "Young's modulus": {"bar": "missed, with an error in a change of 21% (23% among films), against a bar of 11% and 64% for predicting no change", "least_change_taken_as_resolved": "26%"}, "refractive index": {"bar": "missed, with an error in a change of 4.1% among films, against a bar of 3.5% and 19% for predicting no change", "least_change_taken_as_resolved": "7%"}, "dielectric constant κ": {"bar": "missed, with an error in a change of 37% (45% among films), against a bar of 15% and 90% for predicting no change", "least_change_taken_as_resolved": "57%"}, "Tauc gap": {"bar": "missed, with an error in a change of 23%, against a bar of 9% and 39% for predicting no change", "least_change_taken_as_resolved": "26%"}, "mean bond length": {"bar": "missed, with an error in a change of 2.7% among films, against a bar of 2% and 22% for predicting no change", "least_change_taken_as_resolved": "4%"}, "mean coordination number": {"bar": "missed, with an error in a change of 13% (15% among films), against a bar of 10% and 69% for predicting no change", "least_change_taken_as_resolved": "17%"}}}, "atoms_in_the_cell": {"Al": 21, "O": 63, "Si": 9, "Y": 9}, "density_g_per_cm3": 3.383, "youngs_modulus_gpa": 113.907, "mean_coordination": 4.821, "mean_bond_length_angstrom": 1.926, "formation_energy_ev_per_atom": -3.291, "static_dielectric_constant": 9.811, "refractive_index": 1.687, "tauc_gap_ev": 6.125, "bulk_modulus_gpa": 100.271, "shear_modulus_gpa": 43.454, "electronic_dielectric_constant": 2.797, "hse06_gap_between_levels_at_gamma_ev": 5.506, "failures": [], "structure_from_the_learned_potential": {"cubic_cell_side_angstrom": 10.891, "positions_angstrom": {"Al": [[1.7, 8.425, 4.13], [5.806, 8.806, 10.874], [3.446, 10.395, 2.192], [3.526, 7.696, 1.672], [4.695, 7.562, 8.234], [4.534, 2.287, 8.537], [8.163, 3.554, 6.39], [1.093, 0.426, 3.897], [8.067, 6.953, 1.471], [5.921, 10.553, 8.94], [9.635, 4.177, 1.032], [9.979, 1.476, 5.653], [2.747, 5.502, 6.12], [0.698, 4.029, 9.87], [4.931, 3.857, 5.229], [5.238, 1.668, 3.301], [0.248, 4.046, 7.189], [0.861, 0.869, 0.828], [10.451, 6.876, 8.396], [7.715, 0.079, 3.835], [8.406, 0.124, 7.569]], "O": [[1.039, 5.035, 5.982], [3.535, 6.101, 7.643], [2.722, 10.477, 6.409], [4.607, 6.367, 9.78], [8.006, 0.305, 2.103], [5.277, 1.138, 9.622], [6.621, 0.054, 7.336], [9.72, 3.383, 10.18], [1.304, 2.136, 10.581], [8.014, 3.806, 8.144], [8.697, 6.686, 8.598], [4.882, 3.991, 8.899], [2.968, 8.775, 2.973], [9.912, 0.026, 6.699], [4.522, 6.426, 2.254], [9.833, 5.139, 2.701], [9.467, 7.92, 1.057], [9.928, 3.135, 6.329], [0.323, 1.236, 2.499], [6.397, 7.017, 8.079], [3.53, 3.916, 6.29], [5.621, 7.643, 4.35], [0.966, 0.013, 9.03], [10.548, 7.462, 6.741], [2.147, 7.457, 0.643], [8.096, 5.256, 0.869], [0.033, 8.289, 9.414], [6.248, 0.799, 4.633], [9.093, 2.682, 1.849], [4.918, 1.661, 6.905], [2.41, 4.562, 9.628], [8.273, 9.19, 8.14], [0.082, 5.205, 8.534], [7.875, 7.468, 5.96], [6.882, 7.485, 0.278], [0.591, 9.747, 4.463], [5.72, 5.042, 4.179], [2.151, 10.606, 0.909], [4.777, 8.551, 6.723], [4.909, 0.533, 2.024], [8.562, 1.185, 9.014], [0.673, 2.775, 8.317], [7.182, 3.097, 10.371], [0.333, 4.791, 0.525], [8.071, 1.581, 6.324], [0.813, 1.513, 5.25], [4.201, 2.62, 4.247], [8.439, 4.774, 5.163], [5.035, 9.049, 9.28], [2.794, 0.462, 3.592], [4.402, 9.055, 0.97], [6.93, 10.18, 10.475], [9.239, 1.029, 4.004], [2.26, 8.073, 5.75], [2.907, 1.714, 8.362], [6.396, 2.681, 2.493], [10.043, 0.297, 0.707], [7.823, 6.904, 3.258], [0.73, 7.102, 3.591], [3.438, 6.065, 4.637], [6.449, 3.151, 5.852], [2.668, 8.585, 8.141], [7.688, 9.348, 4.26]], "Si": [[3.272, 8.993, 6.649], [4.786, 6.339, 3.835], [7.817, 7.662, 7.604], [9.499, 1.14, 2.202], [1.472, 1.546, 9.037], [8.432, 2.784, 9.379], [6.384, 1.423, 6.209], [3.73, 5.178, 9.039], [7.211, 7.855, 4.486]], "Y": [[6.537, 1.378, 0.673], [2.093, 9.107, 10.096], [7.678, 4.369, 3.172], [9.165, 9.443, 10.433], [10.206, 6.077, 4.875], [2.931, 1.682, 5.792], [6.826, 5.412, 9.744], [0.574, 9.45, 6.894], [0.334, 6.658, 1.551]]}}, "structure_relaxed_by_dft": {"cubic_cell_side_angstrom": 10.885, "positions_angstrom": {"Al": [[1.703, 8.41, 4.131], [5.803, 8.805, 10.869], [3.455, 10.374, 2.184], [3.521, 7.68, 1.655], [4.66, 7.579, 8.239], [4.541, 2.3, 8.535], [8.157, 3.554, 6.384], [1.105, 0.418, 3.897], [8.062, 6.956, 1.475], [5.929, 10.555, 8.934], [9.632, 4.18, 1.038], [9.974, 1.482, 5.644], [2.751, 5.502, 6.122], [0.68, 4.021, 9.864], [4.933, 3.854, 5.223], [5.229, 1.655, 3.294], [0.25, 4.038, 7.183], [0.868, 0.869, 0.829], [10.431, 6.867, 8.381], [7.716, 0.075, 3.829], [8.404, 0.134, 7.565]], "O": [[1.051, 5.026, 5.986], [3.536, 6.098, 7.637], [2.708, 10.476, 6.428], [4.573, 6.38, 9.792], [8.015, 0.287, 2.097], [5.291, 1.149, 9.613], [6.619, 0.051, 7.322], [9.721, 3.38, 10.179], [1.303, 2.139, 10.574], [8.014, 3.806, 8.137], [8.68, 6.695, 8.605], [4.883, 4.002, 8.904], [2.965, 8.756, 2.967], [9.916, 0.039, 6.705], [4.507, 6.408, 2.242], [9.83, 5.126, 2.701], [9.461, 7.924, 1.052], [9.927, 3.145, 6.303], [0.324, 1.214, 2.503], [6.37, 7.02, 8.099], [3.543, 3.92, 6.294], [5.615, 7.649, 4.323], [0.979, 0.005, 9.014], [10.53, 7.445, 6.722], [2.132, 7.454, 0.638], [8.097, 5.26, 0.872], [0.032, 8.288, 9.378], [6.249, 0.79, 4.622], [9.095, 2.679, 1.844], [4.923, 1.663, 6.907], [2.391, 4.548, 9.599], [8.26, 9.195, 8.139], [0.061, 5.194, 8.524], [7.834, 7.461, 5.972], [6.865, 7.478, 0.295], [0.598, 9.737, 4.462], [5.712, 5.038, 4.171], [2.161, 10.601, 0.904], [4.787, 8.556, 6.707], [4.922, 0.511, 2.019], [8.542, 1.189, 9.021], [0.661, 2.761, 8.304], [7.177, 3.115, 10.377], [0.331, 4.798, 0.52], [8.073, 1.585, 6.327], [0.815, 1.513, 5.241], [4.205, 2.607, 4.254], [8.416, 4.785, 5.165], [5.048, 9.058, 9.274], [2.806, 0.447, 3.587], [4.394, 9.047, 0.968], [6.935, 10.172, 10.475], [9.227, 1.042, 4.006], [2.255, 8.072, 5.757], [2.911, 1.732, 8.359], [6.395, 2.67, 2.493], [10.045, 0.305, 0.688], [7.833, 6.904, 3.263], [0.729, 7.093, 3.592], [3.436, 6.073, 4.64], [6.451, 3.144, 5.831], [2.723, 8.552, 8.155], [7.701, 9.341, 4.265]], "Si": [[3.276, 8.992, 6.646], [4.78, 6.335, 3.825], [7.786, 7.666, 7.612], [9.499, 1.138, 2.198], [1.474, 1.545, 9.031], [8.425, 2.795, 9.38], [6.383, 1.416, 6.198], [3.719, 5.181, 9.037], [7.208, 7.849, 4.486]], "Y": [[6.544, 1.381, 0.668], [2.085, 9.096, 10.089], [7.673, 4.352, 3.177], [9.162, 9.445, 10.422], [10.209, 6.042, 4.857], [2.931, 1.687, 5.803], [6.81, 5.417, 9.753], [0.557, 9.433, 6.896], [0.33, 6.657, 1.553]]}}, "run_times": ["melt and quench on the learned potential PET-MAD-S 1.6 (with VASP's single points, to correct its pressure), 6 runs (99 to 102 atoms): 6,634 to 8,161 s each on 4 vCPUs (AMD EPYC).", "r²SCAN+rVV10 relaxation in VASP, 6 runs (99 to 102 atoms): 194 to 888 s each on 16 vCPUs (AMD EPYC, Intel Xeon).", "r²SCAN response to a field in VASP, 4 runs (99 to 102 atoms): 1,050 to 1,844 s each on 16 vCPUs (AMD EPYC).", "r²SCAN+rVV10 force constants in VASP, 4 runs (99 to 102 atoms): 456 to 683 s each on 16 vCPUs (AMD EPYC, Intel Xeon).", "r²SCAN+rVV10 elastic constants in VASP, 6 runs (99 to 102 atoms): 777 to 1,169 s each on 16 vCPUs (AMD EPYC).", "HSE06 levels in VASP, 4 runs (99 to 102 atoms): 123 to 199 s each on 16 vCPUs (AMD EPYC, Intel Xeon).", "r²SCAN optical spectrum in VASP, 4 runs (99 to 102 atoms): 312 to 690 s each on 16 vCPUs (AMD EPYC).", "r²SCAN response to a field in VASP (again, by damped steps, as the Born charges had missed their sum rule) (102 atoms): 2,470 s on 16 vCPUs (AMD EPYC)."]}